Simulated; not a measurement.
{"formula": "Hf2GaC", "space_group": "P6_3/mmc", "property": "surface energy and work function", "of": {"face": "(1 0 -1 0)", "termination": "Ga (out of Hf2Ga), with 2 Hf (out of Hf2Ga) at 0.95 Å and 2 C at 1.89 Å beneath it as cut"}, "method": {"name": "r²SCAN on a slab", "program": "dft", "known_error": "In our r²SCAN tests, work functions were 0.2 eV too low on average and up to 0.7 (37 faces of 16 crystals), and five elements' mean surface energies within 21% of measurement; compounds' are untested."}, "notes": ["The surface stress is rough: in our test on one face of a metal, it went from 0.8 to 1.9 N/m with the mesh and the thickness.", "The cut isn't flat, but goes round some atoms.", "The cut breaks 26.3 Hf–Hf (3.13 to 3.28 Å), 8.8 Ga–Ga (3.28 Å), 8.8 Hf–C (2.27 Å) and 8.8 Hf–Ga (2.93 Å) bonds per nm², for the two new faces together.", "The slab is bare and stoichiometric. A learned potential (PET-OMat) chose its cut and starting positions, from which r²SCAN relaxed it. A reconstruction may have been missed, and no other thickness was tried.", "The values leave out spin–orbit coupling."], "values": {"surface_energy_J_per_m2": 1.96, "work_function_eV": 3.77, "tensile_surface_stress_averaged_over_directions_N_per_m": 1.8, "outer_atoms_move_out_from_slab_middle_A": {"Ga": -0.44}}, "structure": {"cell": {"a": 3.279, "c": 13.929}, "sites": [["Hf", "4f", "1/3", "2/3", 0.5894], ["Ga", "2c", "1/3", "2/3", 0.25], ["C", "2a", 0, 0, 0]], "relaxed_in": "r²SCAN", "starting_structure": "a calculated one, made by putting other elements into a structure from the Materials Project or the Crystallography Open Database and relaxing it with the learned potential PET-OMat", "slab": {"atoms": 32, "thickness_A": 11.4, "surface_cell": {"a": 3.28, "b": 13.93, "gamma": 90.0}}}, "ground_state": {"method": "r²SCAN", "program": "dft", "energy_above_hull_meV_per_atom": 20, "magnetic_order": "none"}, "run_times": {"this_property": ["The learned potential PET-OMat, first guess at the structure, which DFT may not use (8 atoms): 9 s on 4 vCPUs (Intel Xeon).", "The learned potential PET-OMat, screening and relaxations of candidate slabs, 3 runs (at most 112 atoms): from 66 s (1 face) to 4.3 min (13 faces) on 16 vCPUs (AMD EPYC), summing to 7.1 min.", "r²SCAN relaxation in a fixed cell, 2 runs (cell with vacuum): 25 s (8 atoms, 121 k-points, 5 steps) and 2.4 min (32 atoms, 33 k-points, 6 steps) on 4 vCPUs (Intel Xeon).", "r²SCAN relaxation in a fixed cell (32 atoms, 33 k-points, cell with vacuum, 6 steps): 2.8 min on 16 vCPUs (AMD EPYC).", "r²SCAN single point, 5 runs: from 23 s (8 atoms, 289 k-points, cell with vacuum) to 2.4 min (32 atoms, 68 k-points, cell with vacuum) on 4 vCPUs, summing to 5.4 min.", "r²SCAN single point (32 atoms, 68 k-points, cell with vacuum): 6 s on one H100 GPU.", "r²SCAN relaxation in a fixed cell (64 atoms, 18 k-points, cell with vacuum, 6 steps): 4.2 min on 16 vCPUs (Intel Xeon).", "r²SCAN single point, 2 runs: 88 s (16 atoms, 864 k-points) and 4.8 min (64 atoms, 36 k-points, cell with vacuum) on 16 vCPUs (Intel Xeon).", "Together these used 6.0 vCPU-hours and 6 s of an H100.", "These runs were for 4 cuts of its faces together."]}}